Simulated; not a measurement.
{"formula": "MgNi3Ga2", "space_group": "P6/mmm", "property": "plasma frequency and Fermi velocity", "method": {"name": "r²SCAN", "program": "The DFT code and BoltzTraP2 26.3.1", "known_error": "In our tests on 28 metals, its plasma frequencies missed the measured ones by 13% in the median and were mostly too high, most of all in the magnets Fe and FeSn, at 1.7 and 2.6 times the measured."}, "notes": ["BoltzTraP2 interpolated the bands from 189 irreducible k-points. The sums over the Fermi surface are at 300 K, without spin–orbit coupling. The plasma frequency is Drude's, unscreened. All electrons are taken to have one mean free path λ, which isn't calculated. Correlations that make electrons heavier are left out."], "values": {"plasma_frequency_eV": 5.26, "rms_fermi_velocity_1e5_m_per_s": 7.03, "resistivity_times_mean_free_path_1e-16_ohm_m2": 13.6, "lowest_plasma_frequency_eV": 3.17, "highest_plasma_frequency_eV": 7.94, "resistivity_times_mean_free_path_along_best_axis_1e-16_ohm_m2": 6.46, "resistivity_times_mean_free_path_along_worst_axis_1e-16_ohm_m2": 30.4}, "structure": {"cell": {"a": 5.07, "c": 3.858}, "sites": [["Mg", "1a", 0, 0, 0], ["Ni", "3f", 0.5, 0, 0], ["Ga", "2d", "1/3", "2/3", 0.5]], "relaxed_in": "r²SCAN", "starting_structure": "a calculated one from the Alexandria database"}, "ground_state": {"method": "r²SCAN", "program": "dft", "energy_above_hull_meV_per_atom": 47, "magnetic_order": "none"}, "notes_on_the_results": {"notes": ["The plasma frequency is 3.17 eV in the ab plane and 7.94 along c, with a root mean square of 5.26. On their own k-mesh, these sums have 0.31 states per eV and atom at the Fermi level.", "The resistivity times λ is 30.4 × 10⁻¹⁶ Ω m² in the ab plane and 6.46 along c, with a harmonic mean of 13.6.", "The remaining notes are on the crystal's structure and ground state.", "Another structure of this formula, one from Alexandria in space group P6_3/mmc, lies 40 meV per atom below the crystal."]}, "run_times": {"this_property": ["r²SCAN single point with band energies, 3 runs (6 atoms, 640 k-points): from 21 s (bands at 84 k-points) to 35 s (bands at 320 k-points) on 4 vCPUs (Intel Xeon), summing to 79 s.", "BoltzTraP2, band interpolation and Boltzmann transport, 2 runs (6 atoms, 4 bands): 7 s (84 irreducible k-points) and 7 s (189 irreducible k-points) on 4 vCPUs (AMD EPYC).", "Together these used 6.2 vCPU-minutes."]}}